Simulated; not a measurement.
{"formula": "Li2ZnMnCl6", "space_group": "R3", "property": "refractive index and optical absorption", "method": {"name": "r²SCAN+U by independent particles, moved to HSE06's gap, without excitons, local fields, phonons or spin–orbit coupling", "program": "dft", "known_error": "We have no test on magnets, and in our tests on 54 other crystals with direct gaps over 1.2 eV, it missed the refractive index measured below the gap by 3% on average."}, "notes": ["In a magnet one shift for all transitions is crude, and those within an ion's own shell, which colour many such crystals, are missing.", "The onsets share the error of HSE06's gap. We have no test on such salts of divalent manganese, and in our tests on ten ionic halides without moments, to which it gave 4 to 6 eV, HSE06 was 1.1 to 2.6 eV narrower than the measured band gap.", "The remaining notes are on the crystal's structure and ground state.", "In our tests on five chlorides and bromides, the gap in r²SCAN with a U was up to 1.5 eV too narrow.", "r²SCAN+U can choose the wrong magnetic order, or give one to a crystal that really has none."], "values": {"refractive_index_at_long_wavelengths": 1.82, "electronic_permittivity": 3.3, "refractive_index_at_589_nm": 1.85, "birefringence_at_long_wavelengths": 0.001, "birefringence_at_589_nm": 0.002, "abbe_number": 39, "onset_of_direct_absorption_at_1_per_μm_eV": 5.2, "onset_above_band_gap_eV": 0.25, "onset_of_direct_absorption_at_10_per_μm_eV": 5.87, "direct_absorption_at_589_nm_per_μm": 0, "efficiency_of_an_ideal_solar_cell_0.5_μm_thick_by_direct_absorption_percent": 0.0}, "structure": {"cell": {"a": 6.301, "c": 17.266}, "sites": [["Li", "3a", 0, 0, 0], ["Li", "3a", 0, 0, 0.4989], ["Zn", "3a", 0, 0, 0.1946], ["Mn", "3a", 0, 0, 0.694], ["Cl", "9b", 0.021, 0.3421, 0.2643], ["Cl", "9b", 0.0257, 0.671, 0.7667]], "relaxed_in": "r²SCAN+U (U = 1.7 eV on Mn)", "starting_structure": "a calculated one from the Alexandria database"}, "ground_state": {"method": "r²SCAN+U", "program": "dft", "energy_above_hull_meV_per_atom": 39, "magnetic_order": "antiferromagnetic"}, "notes_on_the_results": {"notes": ["Every transition is moved up by 0.79 eV, which makes the least direct gap 4.97 eV, as in HSE06. That is also its band gap, to within 0.02 eV.", "The transition across r²SCAN+U's least direct gap is weak: its Kane energy 2|p|²/m is 0.01 eV, as a mean over polarisations (0.02 across c and 0.00 along c). That is summed over the 2 transitions within about 0.03 eV of the lowest. The first transition at that point whose mean Kane energy is 1 eV or more lies 0.63 eV higher.", "The polarisations' onsets lie close together: their spread, from where one reaches 1 per μm to where all do, is 0.01 eV."]}, "run_times": {"this_property": ["HSE06 single point with band energies (20 atoms, 16 k-points, bands at 3 k-points, spin-polarised): 79 s on 16 vCPUs (Intel Xeon).", "r²SCAN+U single point with independent-particle optics (20 atoms, 108 k-points, 162 bands, k·p interpolation between the k-points, spin-polarised): 57 s on 16 vCPUs (Intel Xeon).", "r²SCAN+U single point with independent-particle optics (20 atoms, 108 k-points, 1 k-point for the optics, 51 empty bands, spin-polarised): 32 s on 16 vCPUs (Intel Xeon).", "Together these used 45 vCPU-minutes."]}}